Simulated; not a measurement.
{"formula": "Li2CrTi2S6", "space_group": "C2/m", "property": "altermagnetism and spin splitting", "method": {"name": "r²SCAN", "program": "dft", "known_error": "Its classing of a given order agreed with a second analysis for all 137 antiferromagnets in our tests, so it is as sure as the calculated order and structure."}, "notes": ["These values belong to the calculated collinear order, which may well not be the real one, and another order would have others.", "The remaining notes are on the crystal's structure and ground state.", "r²SCAN can choose the wrong magnetic order, or give one to a crystal that really has none."], "caution": "The crystal's structure or ground state is in some doubt; see the notes after the results.", "values": {"is_altermagnet": false, "largest_spin_moment_within_a_sphere_μB": 2.7}, "structure": {"cell": {"a": 5.992, "b": 10.457, "c": 6.404, "beta": 107.01}, "sites": [["Li", "4g", 0, 0.1731, 0], ["Cr", "2c", 0, 0, 0.5], ["Ti", "4h", 0, 0.3455, 0.5], ["S", "4i", 0.2489, 0, 0.2626], ["S", "8j", 0.2335, 0.1663, 0.7223]], "relaxed_in": "r²SCAN", "starting_structure": "a calculated one from the Alexandria database"}, "ground_state": {"method": "r²SCAN", "program": "dft", "energy_above_hull_meV_per_atom": 20, "magnetic_order": "antiferromagnetic"}, "notes_on_the_results": {"notes": ["In the calculated order, spins are parallel out to 5.99 Å, and opposed in all of the Cr–Cr pairs at 6.03 Å and in all at 6.40 Å. The real crystal's pattern can be another.", "It isn't an altermagnet, since a translation takes one spin's atoms to the other's, which makes the two spins' bands the same at every k-point. None of the orders that were searched is one.", "The remaining notes are on the crystal's structure and ground state.", "Calculated moments can open a gap as narrow as this crystal's in one that is really a metal, as r²SCAN's do in TaSe₂, though a real gap may also be wider."]}}